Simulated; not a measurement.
{"formula": "La2YAu", "space_group": "Imm2", "property": "orbital make-up of the electronic states", "method": {"name": "r²SCAN, with Löwdin's projections of the states", "program": "our DFT code", "known_error": "In our tests on 61 crystals, our DFT code and VASP agreed within 0.05 eV on a centre and 1 point on a share nine times in ten, but another choice of orbitals often changes a share by 10 to 60% of itself, and typically moves a centre by 0.1 eV, or by 0.3 for an early metal's d and 0.7 for a metal's p."}, "notes": ["Our DFT code projects the states on free atoms' orbitals, made orthogonal by Löwdin's method, and our own script averages over energy, so counts and shares are approximate.", "A shell's centre is the mean energy of the middle 80% of its filled states, over all its element's atoms, and its marks are the means around their 10% and 90% points. Its count includes its share of the bonds, so a formally empty shell has one too.", "Energies are from the Fermi level, and states are counted down to −12 eV, or −17 for La 5d and Y 4d. A shell may have gaps between its marks, so its centre is a mean and needn't be a level. Weight in a distant band can pull a mark far out, and the centre too.", "Densities of states are of both spins, and are converged to about 5%, except beside narrow peaks and in dips. Those at the Fermi level are averaged over about 0.1 eV, so beside a steep edge they take in its tail.", "The rest of the states lies in shells that aren't named, such as most elements' outer s, or in no orbital, as between the atoms. Most metals' empty p shells aren't projected on, so their neighbours' counts and shares take in part of that weight.", "The d shells of La and Y are wide enough to take in part of the neighbours' states, so their weight in the filled states and at the Fermi level can be too high.", "The f shell of La is empty in the free atom, so its count is mixed in from other states, and its weight in the filled states and at the Fermi level depends much on the projection.", "These states are calculated without spin–orbit coupling, which would split Au 5d."], "values": {"filled_shells": {"La 5d": {"electrons_per_atom": 2.3, "centre_eV": -1.17, "lower_mark_eV": -4.1, "upper_mark_eV": -0.2}, "La 4f": {"electrons_per_atom": 0.1, "centre_eV": -0.96, "lower_mark_eV": -4.5, "upper_mark_eV": -0.1}, "Y 4d": {"electrons_per_atom": 1.9, "centre_eV": -1.18, "lower_mark_eV": -4.5, "upper_mark_eV": -0.2}, "Au 5d": {"electrons_per_atom": 9.5, "centre_eV": -4.86, "lower_mark_eV": -5.1, "upper_mark_eV": -4.5}}, "states_at_the_fermi_level_per_eV_per_atom": 1.12, "mean_states_per_eV_per_atom_in_ranges_from_the_fermi_level": {"−1.5 to 0 eV": 0.99, "−0.3 to 0 eV": 1.25, "0 to 0.3 eV": 1.05, "0 to 1.5 eV": 1.37}, "shares_at_the_fermi_level_percent": {"La 5d": 51, "Y 4d": 26, "La 4f": 6, "Au 5d": 3, "the rest": 14}, "states_at_the_fermi_level_per_eV_per_atom_of_its_element": {"La 5d": 1.14, "La 4f": 0.13, "Y 4d": 1.15, "Au 5d": 0.15}}, "structure": {"cell": {"a": 3.82, "b": 5.564, "c": 11.737}, "sites": [["La", "2a", 0, 0, 0], ["La", "2b", 0, 0.5, 0.2032], ["Y", "2a", 0, 0, 0.409], ["Au", "2b", 0, 0.5, 0.7193]], "relaxed_in": "r²SCAN", "starting_structure": "a calculated one from the Alexandria database"}, "ground_state": {"method": "r²SCAN", "program": "our DFT code", "energy_above_hull_meV_per_atom": 101, "magnetic_order": "none"}, "notes_on_the_results": {"notes": ["Within 1.5 eV of the Fermi level the density of states, per eV and atom and averaged over about 0.1 eV, is highest (2.56) at the upper end of that range. Within 1.5 eV of the Fermi level it is lowest (0.60) at −1.40 eV.", "The remaining notes are on the crystal's structure and ground state.", "The crystal's relaxation began in space group Cm with 4 atoms in the primitive cell, and ended within 0.03 Å of the higher symmetry of space group Imm2."]}, "run_times": {"this_property": ["Our DFT code, r²SCAN single point with density of states (4 atoms, 10×10×10 k-mesh, 18×18×18 k-mesh for the density of states): 54 s on 16 vCPUs (Intel Xeon)."]}}